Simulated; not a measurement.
{"formula": "Ca3SeS2", "space_group": "Immm", "property": "dielectric response", "method": {"name": "r²SCAN perturbation theory, at 0 K", "program": "dft", "known_error": "In our tests against measurements, in r²SCAN, electronic permittivities of main-group and closed-shell compounds were typically 4% too high (65 crystals), and static ones under 20 were 4% off (85, mostly measured at room temperature)."}, "notes": ["The indices and the reflectance, at normal incidence, hold well below the gap and above the vibrations, and the polarisability is by Clausius and Mossotti's relation. A single permittivity is a mean over directions, and the single index and the reflectance follow from the mean electronic permittivity. The principal indices are listed lowest first, and the birefringence is their spread.", "Tensors have x along a and y in the plane of a and b, and a Born tensor is that of the atom at its site's listed position, with a row for each direction of the field. An element's sites are numbered in the structure's order.", "The listed frequencies are harmonic, at Γ and transverse, with each degenerate set given once. Stability away from Γ wasn't calculated.", "The remaining notes are on the crystal's structure and ground state.", "The gap in r²SCAN is typically 20 to 30% too narrow, by our tests."], "caution": "Some of these results are doubtful; see the notes after them.", "structure": {"cell": {"a": 4.08, "b": 5.783, "c": 12.256}, "sites": [["Ca", "2a", 0, 0, 0], ["Ca", "4i", 0, 0, 0.3273], ["Se", "2d", 0.5, 0, 0.5], ["S", "4j", 0.5, 0, 0.1661]], "relaxed_in": "r²SCAN", "starting_structure": "a calculated one from the Alexandria database"}, "values": {"static_permittivity": 11.1, "electronic_permittivity": 4.76, "ionic_permittivity": 6.33, "refractive_index": 2.18, "principal_refractive_indices": [2.18, 2.181, 2.182], "birefringence": 0.002, "reflectance_below_the_gap": 0.138, "electronic_polarisability_Å3_per_formula_unit": 19.2, "static_permittivity_tensor": [[11.0, 0, 0], [0, 11.3, 0], [0, 0, 10.9]], "electronic_permittivity_tensor": [[4.76, 0, 0], [0, 4.75, 0], [0, 0, 4.76]], "born_charges_e": [{"site": "Ca1", "mean": 2.33, "tensor": [[2.3, 0, 0], [0, 2.41, 0], [0, 0, 2.28]]}, {"site": "Ca2", "mean": 2.33, "tensor": [[2.34, 0, 0], [0, 2.28, 0], [0, 0, 2.36]]}, {"site": "Se", "mean": -2.23, "tensor": [[-2.22, 0, 0], [0, -2.24, 0], [0, 0, -2.23]]}, {"site": "S", "mean": -2.38, "tensor": [[-2.38, 0, 0], [0, -2.37, 0], [0, 0, -2.39]]}], "infrared_active_frequencies_cm-1": [127, 130, 164, 170, 210, 219, 221, 226, 229], "permittivity_that_each_adds": [0.22, 0.19, 0.55, 0.03, 1.75, 0.05, 1.83, 0.25, 1.46], "other_optical_frequencies_cm-1": [159, 163, 211, 211, 224, 246], "highest_polar_longitudinal_frequency_cm-1": 329}, "ground_state": {"method": "r²SCAN", "program": "dft", "energy_above_hull_meV_per_atom": 9, "magnetic_order": "none"}, "notes_on_the_results": {"notes": ["The k-mesh may be coarse for the vibrations. It wasn't refined further, since a small error in their forces would change the static permittivity by under 4%.", "Of the 6.33 that the ions add to the mean permittivity, 1.83 comes from the vibration at 221 cm⁻¹ (kinetic energy 58% S and 41% Ca), 1.75 from that at 210 cm⁻¹ (66% S and 34% Ca) and 1.46 from that at 229 cm⁻¹ (60% S and 40% Ca). The lowest vibration that adds 0.1 or more is at 127 cm⁻¹ (47% Ca and 44% Se), and adds 0.22. The polar vibrations' mean frequency, weighted by what each adds and taken over inverse squares, is 200 cm⁻¹.", "The lowest optical vibration's kinetic energy is 47% Ca and 44% Se, and the highest one's 81% S and 19% Ca.", "The structure's symmetry forbids piezoelectricity."]}, "run_times": {"this_property": ["r²SCAN DFPT Γ-point phonons, permittivity and Born charges with their ground state (6 atoms, 64 k-points, further k-points of its own for the field's response): 58 s on 4 vCPUs (Intel Xeon)."]}}